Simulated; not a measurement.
{"formula": "SrCu(SeO4)2", "space_group": "P-1", "property": "magnetic ground state among collinear orders", "method": {"name": "r²SCAN+U (U = 3 eV on Cu)", "program": "dft", "known_error": "It can choose the wrong order, or give one to a crystal that really has none, and on three antiferromagnets of divalent Cu in our tests, r²SCAN with a U made the strongest coupling 1.3 to 1.9 times the measured one. Its competing phases and elements may have used any of our builds. Put on one zero, their energies agreed within 0.13 meV per atom in nine of ten, but about one magnetic run in fifty ended in another state."}, "notes": ["The moments are spins alone, and a site's is that within a sphere whose radius is about 0.4 of its atom's shortest bond.", "A label such as O4 counts that element's sites, in the structure's order.", "In our tests on ten oxides and oxychlorides of divalent Cu, the gap in r²SCAN with a U missed measured ones by 0.4 eV on average, and was from 1.0 too narrow to 0.4 too wide.", "With a U, an order of the d orbitals can distort a crystal far more than it really does."], "caution": "Some of these results are doubtful; see the notes after them.", "values": {"magnetic_order": "ferromagnetic", "kind_of_order_is_decided_in_this_method": false, "net_moment_μB_per_formula_unit": 1.0, "magnetisation_T": 0.076, "site_moments_μB": {"Cu": 0.77, "O4": 0.04, "O1": 0.04}, "list_of_orders": [{"order": "spins opposed in none of the Cu–Cu pairs at 4.88 Å, all at 4.91 Å and none at 7.76 Å", "energy_meV_per_magnetic_atom": -0.3}, {"order": "spins opposed in none of the Cu–Cu pairs at 4.88 Å, all at 4.91 Å and all at 7.76 Å", "energy_meV_per_magnetic_atom": -0.3}, {"order": "spins opposed in none of the Cu–Cu pairs at 4.88 Å, none at 4.91 Å and all at 7.76 Å", "energy_meV_per_magnetic_atom": 0.0}, {"order": "parallel spins", "energy_meV_per_magnetic_atom": 0}, {"order": "spins opposed in all of the Cu–Cu pairs at 4.88 Å, none at 4.91 Å and none at 7.76 Å", "energy_meV_per_magnetic_atom": 0.3}]}, "structure": {"cell": {"a": 4.882, "b": 4.914, "c": 7.76, "alpha": 75.28, "beta": 71.75, "gamma": 61.65}, "sites": [["Sr", "1a", 0, 0, 0], ["Cu", "1h", 0.5, 0.5, 0.5], ["Se", "2i", 0.2258, 0.2578, 0.2659], ["O", "2i", 0.1184, 0.4473, 0.6616], ["O", "2i", 0.2023, 0.9249, 0.3144], ["O", "2i", 0.3098, 0.3318, 0.0408], ["O", "2i", 0.4706, 0.7606, 0.6707]], "relaxed_in": "r²SCAN+U (U = 3 eV on Cu)", "starting_structure": "a calculated one from the Alexandria database"}, "ground_state": {"method": "r²SCAN+U", "program": "dft", "energy_above_hull_meV_per_atom": 64}, "notes_on_the_results": {"notes": ["By their coarse meshes of k-points, the list's energies can be several meV off.", "The lowest orders that were compared lie within 1 meV per magnetic atom of each other, so in this method the crystal would order only below about 10 K, if at all, unless other pairs of spins couple more strongly.", "The crystal's relaxation began in space group R-3 with 12 atoms in the primitive cell, and didn't keep that symmetry.", "The magnetic order is undecided, since the lowest states are too close to rank with confidence. One of them has opposed spins and no net moment, and the values are for another.", "No state is clearly lower than this one, of those found from nine collinear starts. The list's distances and energies, per Cu, are from rougher runs with fewer k-points, on the structure relaxed from parallel spins. With the full k-points, and relaxed only where that promised a gain, the best other state lies 0.3 meV per Cu lower. That is so slight that parallel spins are shown by convention. The gap depends on the order: in r²SCAN+U and on the same k-points, another state, with opposed spins and no net moment, has a gap that is 0.13 eV wider. The list leaves out further states, from +0.3 up.", "The electrons with a U may settle in several states, and this is the lowest that a search found in this cell. The orbitals with a U have less symmetry than the starting structure, and the atoms were free to follow. A run that starts from free atoms' orbitals, with high parallel spins, ends instead in a metal. That lies 38 meV per atom above the lowest state that a search of the orbitals finds, with both on a starting guess that a learned potential had relaxed and DFT hadn't."]}}